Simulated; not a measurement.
{"formula": "TaFe2", "space_group": "P6_3/mmc", "property": "relaxed structure and ground state", "method": {"name": "vdW-DF-cx", "program": "VASP 6.6.1", "in_general": "The crystal is relaxed with density functional theory in VASP, a plane-wave PAW code, using vdW-DF-cx, a nonlocal van der Waals functional, with spin. DFT starts from a learned potential's guess (PET-MAD or PET-OMat) where that lies near the starting structure, and from the starting structure too where the guess goes far. A few collinear magnetic orders are tried wherever a moment survives, and the relaxation keeps the starting symmetry unless such an order lowers it. All this is at 0 K, for perfectly ordered crystals, without zero-point energy, spin–orbit coupling or a Hubbard U. VASP gives the energies, forces and stresses, and our own optimiser moves the atoms and the cell, with the stress corrected for the finite cutoff.", "caveats": ["This functional's exchange is a GGA's, which makes a magnetic insulator's gap far too narrow, or closes it. In our test rev-vdW-DF2 gave NiCl₂ 1.0 eV, where HSE06 gave 4.2."]}, "notes": ["This functional's exchange is a GGA's, which makes a magnetic insulator's gap far too narrow, or closes it. In our test rev-vdW-DF2 gave NiCl₂ 1.0 eV, where HSE06 gave 4.2."], "structure": {"cell": {"a": 4.704, "c": 7.75}, "sites": [["Ta", "4f", "1/3", "2/3", 0.0661], ["Fe", "2a", 0, 0, 0], ["Fe", "6h", 0.8292, 0.6584, 0.25]], "relaxed_in": "vdW-DF-cx", "starting_structure": "a calculated one from the Materials Project", "before_relaxation": {"space_group": "P6_3/mmc", "cell": {"a": 4.865, "c": 7.906}, "sites": [["Ta", "4f", "1/3", "2/3", 0.0577], ["Fe", "2a", 0, 0, 0], ["Fe", "6h", 0.8307, 0.6614, 0.25]]}}, "values": {"volume_Å3_per_atom": 12.37, "density_g_per_cm3": 13.09, "formation_energy_eV_per_atom": -0.252, "band_gap_eV": 0.0, "magnetic_order": "ferrimagnetic", "net_spin_moment_μB_per_formula_unit": 0.43, "largest_atomic_spin_moment_μB": 0.93}, "notes_on_the_results": {"notes": ["Relaxed TaFe₂: space group P6_3/mmc, 12 atoms in the primitive cell, 12.37 Å³ per atom, 13.09 g/cm³", "Neighbours: Ta has 12 Fe (6 at 2.75, 3 at 2.76 and 3 at 2.78 Å) and 4 Ta (1 at 2.85 and 3 at 2.90 Å). Fe1 has 6 Fe at 2.39 Å and 6 Ta at 2.76 Å [icosahedron]. Fe2 has 6 Fe (2 at 2.29, 2 at 2.39 and 2 at 2.41 Å) and 6 Ta (4 at 2.75 and 2 at 2.78 Å) [icosahedron].", "Formation energy: −0.252 eV per atom, from bcc Ta (space group Im-3m) and ferromagnetic bcc Fe (space group Im-3m).", "Magnetism: undecided, since the lowest states are too close to rank with confidence. One has opposed spins and no net moment, and the results here are for another, which is ferrimagnetic, with a net moment of 0.43 μB per formula unit (μ₀M = 0.134 T). Spins are parallel out to 2.29 Å, and opposed in all of the Fe1–Fe2 pairs at 2.39 Å and in none of the Fe2–Fe2 pairs at 2.41 Å. The moments within atomic spheres, whose radii are about 0.4 of each atom's shortest bond and so grow with it, are Ta −0.08, Fe1 −0.93, Fe2 0.67 μB.", "This is the lowest state found from 30 collinear starts. On the structure relaxed from parallel spins, rougher runs with fewer k-points give the states these energies in meV per Fe, by the share of pairs that are opposed: this order (none of Fe2–Fe2 at 2.29 Å, all of Fe1–Fe2 at 2.39 Å, none of Fe2–Fe2 at 2.41 Å, none at 4.07 Å and none at 4.12 Å), 0; none of Fe2–Fe2 at 2.29 Å, none at 2.41 Å, none at 4.07 Å and all at 4.12 Å (1.0 μB on only 3/4 of the Fe), +3.1; none of Fe2–Fe2 at 2.29 Å, 2/3 at 2.41 Å, 2/3 at 4.07 Å and 2/3 at 4.12 Å (0.8 μB on only 3/4 of the Fe), +6.1. Some spins of a parallel start turned over by themselves, so there is no relaxed parallel state to compare with. One of the rougher runs did end with its spins parallel on Fe2 with Fe1 and the smaller Fe2 opposed (0.3 to 0.9 μB on only 7/8 of the Fe), at +6.1 on the list's scale. The list leaves out further states, from +6.1 up.", "Band gap (vdW-DF-cx): none, so it is a metal. The density of states at the Fermi level, averaged over about 0.1 eV, is 0.92 per eV per atom. Its spin polarisation is 6%, in favour of the majority spin."]}, "run_times": {"this_calculation": ["VASP, vdW-DF-cx single point, 35 runs (12 atoms): from 2.4 min (196 k-points, light settings) to 53 min (196 k-points, spin-polarised, light settings) on 16 vCPUs, summing to 6.1 h.", "VASP, vdW-DF-cx single point, 5 runs (24 atoms, spin-polarised): from 24 min (160 k-points) to 71 min (96 k-points, light settings) on 32 vCPUs, summing to 3.5 h.", "The learned potential PET-OMat, finite-difference Hessian to precondition DFT's relaxation, 11 runs: from 9 s to 15 s (both of those: 12 atoms) on 4 vCPUs (AMD EPYC), summing to 2.1 min.", "VASP, vdW-DF-cx relaxation, 10 runs (12 atoms, spin-polarised): from 16 min (196 k-points, 4 steps) to 64 min (196 k-points, 5 steps) on 16 vCPUs, summing to 4.8 h.", "VASP, vdW-DF-cx relaxation (24 atoms, 72 k-points, spin-polarised, 4 steps): 73 min on 32 vCPUs (Intel Xeon).", "VASP, vdW-DF-cx single point with band energies (12 atoms, 405 k-points, bands at 88 k-points, spin-polarised): 17 min on 16 vCPUs (AMD EPYC).", "Together these used 332 vCPU-hours."]}}